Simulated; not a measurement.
{"formula": "YMgRhIn3", "space_group": "Pmma", "property": "Bader charges", "method": {"name": "r²SCAN, with Bader's analysis of the density", "program": "our DFT code", "known_error": "In our tests on over 100 crystals, our DFT code's and VASP's mean charges of an element differed by 0.01 e in the median, and by about 0.3 e at most, in perchlorates, where our DFT code's match a calculation with all the electrons."}, "notes": ["Sites are numbered by element in the order of the structure's list, and are given only where an element's atoms differ by 0.05 e or more.", "A Bader charge is not an oxidation state: in a salt it's usually smaller, and in an alloy it also counts how the atoms share the space.", "Our own script averages the atoms' charges, and gives any maximum of the density on a bond between two like atoms of a non-metal or metalloid to those atoms.", "Electrons between the atoms, as in an electride, count as an atom's unless the density has a maximum there."], "structure": {"cell": {"a": 8.371, "b": 4.255, "c": 7.295}, "sites": [["Y", "2e", 0.25, 0, 0.3987], ["Mg", "2a", 0, 0, 0], ["Rh", "2e", 0.25, 0, 0.7931], ["In", "2f", 0.25, 0.5, 0.0588], ["In", "4j", 0.056, 0.5, 0.6909]], "relaxed_in": "r²SCAN", "starting_structure": "a calculated one, made by putting other elements into a structure from the Materials Project or the Crystallography Open Database and relaxing it with the learned potential PET-OMat"}, "values": {"mean_charges_e": {"Y": 1.61, "Mg": 1.53, "Rh": -1.66, "In": -0.49}, "charges_of_unlike_sites_e": {"In1": -0.69, "In2": -0.4}, "mean_basin_volumes_Å3": {"Y": 18.0, "Mg": 6.3, "Rh": 25.1, "In": 26.8}}, "ground_state": {"method": "r²SCAN", "program": "our DFT code", "energy_above_hull_meV_per_atom": 0, "magnetic_order": "none"}, "run_times": {"this_property": ["Our DFT code, r²SCAN single point with Bader charges (12 atoms, 360 k-points): 15 s on 16 vCPUs (AMD EPYC)."]}}